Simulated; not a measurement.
{"formula": "SiC", "crystal": "3C-SiC", "space_group": "F-43m", "property": "how much a point defect lowers the lattice thermal conductivity", "of": {"defect": "Cd on Si's site", "site": "4a (0, 0, 0)", "charge": -2, "unpaired_electrons": 0, "guest's_distance_from_that_site_in_r²SCAN_Å": 0.0, "masses_amu": {"Cd": 112.4, "Si": 28.1}, "1e20_per_cm3_as_percent_of_the_atoms": 0.1}, "series": ["Defects on Si's site in 3C-SiC, at a charge of −2, as scatterers of heat", "Cd on Si's site in 3C-SiC, at each charge, as a scatterer of heat", "Cd on Si's site in different crystals, at a charge of −2, as a scatterer of heat"], "method": {"programs": "VASP 6.6.1 for the forces, phono3py 4.13 for three-phonon scattering and the Boltzmann equation, FourPhonon 1.3 for four-phonon scattering, and our own scripts for the sum over the three lowest branches, isotope scattering (by Tamura's formula), relaxations, force constants and T-matrix", "steps": ["The defect's spin and starting structure were taken from a separate search of ours in VASP, among several structures. By that search's energies in r²SCAN, set against HSE06's band edges, this is its stable charge for Fermi levels from 1.7 to 2.23 eV above the valence-band top, in a gap of 2.23 eV.", "It was relaxed in r²SCAN in supercells of 64 and 216 sites, and from r²SCAN's structure in HSE06 and in PBEsol in 64, each at that method's own lattice constants, in a uniform background charge. Since one k-point can distort a defect in the small supercell, r²SCAN relaxed it there with 4 symmetric ones, and the force that one alone then leaves was taken out of the other two methods' relaxations. Its distances and stretching constants are given for the large supercell in r²SCAN, and for the small one in the other two.", "In each of those, force constants were calculated for the guest and its first neighbours, and for any far-moved or spin-bearing atoms and their neighbours, by moves of ±0.02 Å, with symmetry used for equivalent atoms. In r²SCAN's small supercell that was done for the nearest 17 atoms, out to about the second neighbours, and every method takes the outer ones' part from there. HSE06 and PBEsol take the change from the small supercell to the large one from r²SCAN. Further out, to about 8 Å, the change in the force constants comes from the defect's strain and the pure crystal's third-order constants.", "Each phonon's rate of scattering is the T-matrix's, which holds to all orders for one defect in an endless crystal (after Mingo and others, 2010). It's averaged over the defect's orientations, multiplied by the concentration, and added to the phonon's other rates. A rate that is given for a frequency is a weighted mean over the phonons within about 12% of it, each scaled to it as the fourth power (or within about 20% and as the square, for the pure crystal's). So near a sharp resonance it can be far from the rate at that very frequency. Mass and bonds interfere, so their separate parts don't add up to the whole. A resonance here is a frequency at which one scattering channel's phase shift rises through an odd multiple of π/2, where that channel scatters as strongly as it can. It may be sharp or very broad, and is counted only if the shift goes on by at least 0.1π before it falls back. The shifts are found with the crystal's spectrum smoothed over about 0.2% of its highest frequency, so a resonance that needs a sharper feature of that spectrum, such as a flat band's edge, isn't counted. In 200 tests on coarser grids of frequencies and wavevectors, 96% gave the same result within 3%. In the others the lowest resonance moved by up to 60%, or was found on only one grid.", "The pure crystal was relaxed in each method, at 0 K and with no thermal expansion. HSE06's was relaxed in r²SCAN with the hybrid's change in the forces and stress added, as found in a supercell of 64 atoms.", "Its harmonic force constants come from moving each atom by ±0.02 Å, in r²SCAN in a supercell of 216 atoms. HSE06's and PBEsol's are those, plus the method's own difference from r²SCAN in 64 atoms. Each supercell has one k-point, away from Γ, and a cutoff of 420 eV. The dipoles' long-range part has VASP's Born charges in PBEsol, and the electronic permittivity in r²SCAN from our DFT code. It's multiplied by 1.02 in HSE06 and 0.92 in PBEsol, as fitted to their distant force constants.", "Its third- and fourth-order constants were fitted to the forces in small, randomly shaken supercells, in r²SCAN and in PBEsol. HSE06 has no fit of its own. It takes r²SCAN's, with the third order multiplied by 1.02, the ratio of the two methods' cubic forces in one shaken supercell.", "The conductivity is the lattice's alone, with three-phonon, four-phonon and natural isotope scattering, and is a mean over directions unless one is named. Relaxation times were summed over a mesh of 29,791 wavevectors, except in the three lowest branches, which our own script summed over 6,000 distinct ones that crowd towards Γ. There the three- and four-phonon rates are interpolated, with the three-phonon ones near Γ calculated on meshes two and four times as fine. For longer waves than were calculated, both are taken to fall as the square of the frequency. What the full solution of the Boltzmann equation adds to the relaxation times' result was taken from a mesh of 9,261 wavevectors, and the tunnelling between branches was added."], "known_error": "This method missed our pass mark against measurements at 300 K. For 11 impurities that give few free carriers, r²SCAN's added thermal resistivity is typically off by a factor of 1.6, either way, where the mark was 1.5. The worst three are off by 2.5 to 3, and the conductivity itself typically by 22%. Of 21 pairs of their samples that differ clearly, 15 are in the right order. A twelfth impurity gave no result. It's much worse for dopants that give free carriers. For five in Si, 3C-SiC and GaN, the measured added resistivity is typically four times r²SCAN's, and can be far more, probably because the carriers' own scattering is left out. So these values aren't those of a crystal with that many free carriers. The change in the force constants is cut off beyond the nearest atoms, in every method alike. Against r²SCAN's own forces for a frozen sound wave, on ten dopants, that put the bonds' part of the scattering off by about 10% in the middle of the acoustic band, and by a typical factor of 1.5 (2.7 at worst) at the lowest frequencies tested, either way. Against published calculations of 12 defects, r²SCAN's added resistivity is within 40% for nine. For three shallow dopants it's about two to four times smaller than theirs, which we haven't explained."}, "results": {"r²SCAN": {"mean_conductivity_at_300_K_without_free_carriers_W_per_m_K": {"pure": 477, "1e17 per cm³": 472, "1e18 per cm³": 445, "1e19 per cm³": 358, "1e20 per cm³": 184, "1e21 per cm³": 52.5}, "defects_per_cm3_that_lower_it_by": {"a tenth": 1.9e+18, "half": 5.1e+19}, "with_1e20_defects_per_cm3": {"fall_at_300_K_percent": 62, "added_thermal_resistivity_at_300_K_m_K_per_kW": 3.3, "conductivity_at_300_K_with_part_of_the_scattering_W_per_m_K": {"the change of mass alone": 192, "the change of the bonds alone": 291}, "other_conductivities_W_per_m_K": {"at 200 K": {"pure": 921, "with_defects": 240}, "at 400 K": {"pure": 317, "with_defects": 150}, "at 600 K": {"pure": 190, "with_defects": 110}, "with boundaries that limit free paths to 20 nm, at 300 K": {"pure": 37.9, "with_defects": 30.3}, "with boundaries that limit free paths to 100 nm, at 300 K": {"pure": 115, "with_defects": 67.0}, "with boundaries that limit free paths to 1000 nm, at 300 K": {"pure": 282, "with_defects": 106}}, "below_which_half_of_the_heat_is_carried_by_relaxation_times_at_300_K": {"frequency_THz": {"pure": 5.7}, "free_path_nm": {"pure": 470}}, "mean_scattering_rates_of_phonons_at_300_K_per_ns": {"2 THz": {"by_the_defects": 1.2, "by_their_mass_alone": 0.75, "by_their_bonds_alone": 0.057, "in_the_pure_crystal": 1.9}, "3 THz": {"by_the_defects": 19, "by_their_mass_alone": 5.8, "by_their_bonds_alone": 0.3, "in_the_pure_crystal": 9.2}, "4 THz": {"by_the_defects": 680, "by_their_mass_alone": 40, "by_their_bonds_alone": 1.3, "in_the_pure_crystal": 8.1}, "6 THz": {"by_the_defects": 66, "by_their_mass_alone": 350, "by_their_bonds_alone": 24, "in_the_pure_crystal": 25}, "8 THz": {"by_the_defects": 68, "by_their_mass_alone": 85, "by_their_bonds_alone": 140, "in_the_pure_crystal": 28}, "12 THz": {"by_the_defects": 90, "by_their_mass_alone": 58, "by_their_bonds_alone": 73, "in_the_pure_crystal": 100}}}, "lowest_resonance": {"frequency_THz": 4.1}, "the_guest's_neighbours": [{"to": "4 C", "distance_Å": 2.16, "stretching_constant_eV_per_Å2": 8.7}], "Si's_neighbours_in_the_pure_crystal": [{"to": "4 C", "distance_Å": 1.89, "stretching_constant_eV_per_Å2": 10.0}], "principal_stiffnesses_against_moving_that_atom_alone_eV_per_Å2": {"Cd": [15.9, 15.9, 15.9], "Si in the pure crystal": [26.3, 26.3, 26.3]}}, "HSE06": {"mean_conductivity_at_300_K_without_free_carriers_W_per_m_K": {"pure": 517, "1e17 per cm³": 511, "1e18 per cm³": 480, "1e19 per cm³": 381, "1e20 per cm³": 190, "1e21 per cm³": 53.7}, "defects_per_cm3_that_lower_it_by": {"a tenth": 1.7e+18, "half": 4.6e+19}, "with_1e20_defects_per_cm3": {"fall_at_300_K_percent": 63, "added_thermal_resistivity_at_300_K_m_K_per_kW": 3.3, "conductivity_at_300_K_with_part_of_the_scattering_W_per_m_K": {"the change of mass alone": 200, "the change of the bonds alone": 309}, "other_conductivities_W_per_m_K": {"at 200 K": {"pure": 986, "with_defects": 246}, "at 400 K": {"pure": 344, "with_defects": 156}, "at 600 K": {"pure": 207, "with_defects": 115}, "with boundaries that limit free paths to 20 nm, at 300 K": {"pure": 39.1, "with_defects": 31.1}, "with boundaries that limit free paths to 100 nm, at 300 K": {"pure": 121, "with_defects": 69.4}, "with boundaries that limit free paths to 1000 nm, at 300 K": {"pure": 305, "with_defects": 111}}, "below_which_half_of_the_heat_is_carried_by_relaxation_times_at_300_K": {"frequency_THz": {"pure": 5.8}, "free_path_nm": {"pure": 510}}, "mean_scattering_rates_of_phonons_at_300_K_per_ns": {"2 THz": {"by_the_defects": 1.2, "by_their_mass_alone": 0.76, "by_their_bonds_alone": 0.06, "in_the_pure_crystal": 1.9}, "3 THz": {"by_the_defects": 19, "by_their_mass_alone": 5.9, "by_their_bonds_alone": 0.31, "in_the_pure_crystal": 8.5}, "4 THz": {"by_the_defects": 650, "by_their_mass_alone": 40, "by_their_bonds_alone": 1.3, "in_the_pure_crystal": 7.4}, "6 THz": {"by_the_defects": 68, "by_their_mass_alone": 340, "by_their_bonds_alone": 24, "in_the_pure_crystal": 22}, "8 THz": {"by_the_defects": 71, "by_their_mass_alone": 85, "by_their_bonds_alone": 140, "in_the_pure_crystal": 28}, "12 THz": {"by_the_defects": 91, "by_their_mass_alone": 59, "by_their_bonds_alone": 72, "in_the_pure_crystal": 91}}}, "lowest_resonance": {"frequency_THz": 4.1}, "the_guest's_neighbours": [{"to": "4 C", "distance_Å": 2.14, "stretching_constant_eV_per_Å2": 9.4}], "Si's_neighbours_in_the_pure_crystal": [{"to": "4 C", "distance_Å": 1.88, "stretching_constant_eV_per_Å2": 10.5}], "principal_stiffnesses_against_moving_that_atom_alone_eV_per_Å2": {"Cd": [16.3, 16.3, 16.3], "Si in the pure crystal": [27.0, 27.0, 27.0]}}, "PBEsol": {"mean_conductivity_at_300_K_without_free_carriers_W_per_m_K": {"pure": 463, "1e17 per cm³": 458, "1e18 per cm³": 429, "1e19 per cm³": 340, "1e20 per cm³": 172, "1e21 per cm³": 49.7}, "defects_per_cm3_that_lower_it_by": {"a tenth": 1.6e+18, "half": 4.7e+19}, "with_1e20_defects_per_cm3": {"fall_at_300_K_percent": 63, "added_thermal_resistivity_at_300_K_m_K_per_kW": 3.7, "conductivity_at_300_K_with_part_of_the_scattering_W_per_m_K": {"the change of mass alone": 182, "the change of the bonds alone": 281}, "other_conductivities_W_per_m_K": {"at 200 K": {"pure": 892, "with_defects": 227}, "at 400 K": {"pure": 306, "with_defects": 139}, "at 600 K": {"pure": 182, "with_defects": 102}, "with boundaries that limit free paths to 20 nm, at 300 K": {"pure": 37.5, "with_defects": 29.8}, "with boundaries that limit free paths to 100 nm, at 300 K": {"pure": 113, "with_defects": 65.2}, "with boundaries that limit free paths to 1000 nm, at 300 K": {"pure": 279, "with_defects": 103}}, "below_which_half_of_the_heat_is_carried_by_relaxation_times_at_300_K": {"frequency_THz": {"pure": 5.5}, "free_path_nm": {"pure": 510}}, "mean_scattering_rates_of_phonons_at_300_K_per_ns": {"2 THz": {"by_the_defects": 1.4, "by_their_mass_alone": 0.89, "by_their_bonds_alone": 0.068, "in_the_pure_crystal": 2.6}, "3 THz": {"by_the_defects": 27, "by_their_mass_alone": 7.3, "by_their_bonds_alone": 0.36, "in_the_pure_crystal": 8.7}, "4 THz": {"by_the_defects": 690, "by_their_mass_alone": 56, "by_their_bonds_alone": 1.6, "in_the_pure_crystal": 7.2}, "6 THz": {"by_the_defects": 59, "by_their_mass_alone": 260, "by_their_bonds_alone": 35, "in_the_pure_crystal": 25}, "8 THz": {"by_the_defects": 82, "by_their_mass_alone": 76, "by_their_bonds_alone": 130, "in_the_pure_crystal": 32}, "12 THz": {"by_the_defects": 99, "by_their_mass_alone": 61, "by_their_bonds_alone": 75, "in_the_pure_crystal": 100}}}, "lowest_resonance": {"frequency_THz": 3.9}, "the_guest's_neighbours": [{"to": "4 C", "distance_Å": 2.14, "stretching_constant_eV_per_Å2": 9.0}], "Si's_neighbours_in_the_pure_crystal": [{"to": "4 C", "distance_Å": 1.89, "stretching_constant_eV_per_Å2": 10.1}], "principal_stiffnesses_against_moving_that_atom_alone_eV_per_Å2": {"Cd": [15.3, 15.3, 15.3], "Si in the pure crystal": [25.2, 25.2, 25.2]}}}, "agreement": "At 300 K, 1e20 of these defects per cm³ lower the mean conductivity by 62% in r²SCAN, 63% in HSE06 and 63% in PBEsol. So the methods agree closely on the added resistivity, whose largest value is 1.10 times the smallest. Beside that of the Si that it replaces, the guest's mean stiffness is 40% lower in r²SCAN, 40% lower in HSE06 and 39% lower in PBEsol. In every method the change of mass alone scatters more than that of the bonds. The lowest resonance is at 4.1 THz in r²SCAN, 4.1 THz in HSE06 and 3.9 THz in PBEsol.", "structure": {"host": {"cell_in_Å": {"r²SCAN": {"a": 4.354}, "HSE06": {"a": 4.344}, "PBEsol": {"a": 4.358}}, "sites_in_r²SCAN": [["Si", "4a", 0.0, 0.0, 0.0], ["C", "4c", 0.25, 0.25, 0.25]], "starting_structure": "a measured one from the Crystallography Open Database"}, "the_guest's_place_in_r²SCAN_as_fractions_of_the_cell": [0.0, 0.0, 0.0], "nearby_atoms_in_r²SCAN_in_Å_from_the_guest_with_x_along_a_and_y_in_the_plane_of_a_and_b": [["Cd", 0.0, 0.0, 0.0], ["C", 1.25, 1.25, 1.24], ["C", -1.25, -1.25, 1.25], ["C", -1.24, 1.25, -1.25], ["C", 1.25, -1.24, -1.25], ["Si", 2.19, 2.19, 0.03], ["Si", -2.19, -2.19, 0.03], ["Si", -2.19, 0.03, -2.19], ["Si", -0.03, 2.19, -2.19], ["Si", 2.19, 0.03, 2.19], ["Si", -0.03, -2.19, 2.19], ["Si", 2.19, -2.19, -0.03], ["Si", 0.03, -2.19, -2.19], ["Si", 2.19, -0.03, -2.19], ["Si", -2.19, 2.19, -0.03], ["Si", -2.19, -0.03, 2.19], ["Si", 0.03, 2.19, 2.19]]}, "notes": {"on all the methods": ["These values are for this defect alone, spread at random, with no clusters or precipitates. The higher concentrations may be far more than the crystal can dissolve.", "A charged defect comes with free carriers or with other defects that balance its charge, and their own scattering is left out, as is any heat that carriers conduct. For a shallow dopant, the free carriers can scatter more than the dopant does.", "The charge's pull on the ions is included only within the supercell. In 16 tests in r²SCAN, carrying it on to 11 Å by Coulomb's law typically raised the added resistivity by about 10% (from −4 to +21%), so it's probably a little low here, unless other charges screen that pull. The rates at the lowest frequencies typically rose by half, and at most nearly threefold, while some others fell. In 56 more tests it moved the lowest resonance by over 10% in about a tenth, and at most by a factor of two.", "Spin–orbit coupling is left out.", "In r²SCAN, the added resistivity at 1e20 per cm³ changes by 6.4% without the finest mesh of wavevectors, by relaxation times, and by 2% if the second neighbours' own force constants come from the strain alone.", "In the small supercell, one k-point leaves a force of up to 0.10 eV/Å in r²SCAN on the structure that was relaxed with several. So the defect feels its periodic images strongly there, and the other methods' differences from r²SCAN are less sure.", "The pure crystal's own force constants and scattering rates were calculated once beforehand, in 93 core-hours, which the runs below leave out.", "VASP prints its BRMIX warning once in a charged cell's first, rough run, since that starts from neutral atoms' density. That one is harmless."]}, "run_times": ["r²SCAN relaxation in VASP, 2 runs (64 to 216 atoms): 191 to 578 s each on 32 vCPUs (AMD EPYC).", "r²SCAN relaxation in VASP (64 atoms): 46 s on 16 vCPUs (AMD EPYC).", "r²SCAN force constants in VASP (64 atoms): 298 s on 16 vCPUs (AMD EPYC).", "the change in the force constants, and the supercell's stability, 4 runs: 1 to 2 s each on 4 vCPUs (AMD EPYC).", "r²SCAN force constants in VASP, 2 runs (216 atoms): 1,023 to 1,578 s each on 32 vCPUs (Intel Xeon).", "the T-matrix, and the Boltzmann equation in phono3py, 3 runs: 292 to 467 s each on 16 vCPUs (AMD EPYC, Intel Xeon).", "the scattering's phase shifts, for any resonances, 3 runs: 59 to 94 s each on 16 vCPUs (AMD EPYC, Intel Xeon).", "HSE06 relaxation in VASP (64 atoms): 190 s on 16 vCPUs (AMD EPYC).", "HSE06 force constants in VASP (64 atoms): 583 s on 16 vCPUs (AMD EPYC).", "PBEsol relaxation in VASP (64 atoms): 50 s on 16 vCPUs (AMD EPYC).", "PBEsol force constants in VASP (64 atoms): 167 s on 16 vCPUs (AMD EPYC)."]}